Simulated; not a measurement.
{"step": "Mo(NH3)F5* → Mo(NH2)F5* + H*", "face": "β-Mo₂N(001)", "about": "Part of a network of reactions for the thermal atomic layer deposition of Mo2N on itself. The slab was cut from the crystal at rev-vdW-DF2's lattice (a = 4.244, c = 7.987 Å), and is 10.3 Å thick, with its lowest 67% of atoms held and Mo and N outermost. In rev-vdW-DF2 it had the lowest surface energy of 12 endings with the film's own formula, of 8 low-index faces that aren't polar, each in its smallest cell. In rev-vdW-DF2's tests of this slab with Cl, CO and an adatom, a finer k-mesh than the energies' moved an energy of adsorption by up to 0.03 eV (1.3%), a wider cell (where the site was the same) by 0.01 eV (0.4%), and more held layers by 0.01 eV (0.6%), where the percentages are of those energies' mean size. In rev-vdW-DF2 3.5% of the bulk crystal's phonon modes are imaginary, down to 125i cm⁻¹, so it may distort, though this slab didn't. By that functional's static energies this ending would take up more N wherever the film is stable, so a lone fragment here binds to a face that would probably be partly covered. Vibrations are taken on a rigid slab, so by the reduced mass the stretch of a bond to one of its N, other than H's, can be a quarter or more too low. The film is taken to be this form of the crystal, though it may grow in another, or be amorphous.", "method": "Plane-wave PAW DFT in our DFT code. rev-vdW-DF2 made the structures and vibrations, from starts that learned potentials proposed, and r²SCAN+rVV10, optB88-vdW and RPBE are single points on those structures. optB88-vdW is close kin to rev-vdW-DF2, so their agreement shows little, and RPBE has no dispersion, so it binds large fragments too weakly. A star marks what is adsorbed. Each fragment is alone in its cell on a clean face, where a film that grows is crowded and rough. Energies are electronic, with no zero-point energy unless they say so. The slab is Mo72N36, with its lowest 72 atoms held, in a cell of 1.08 nm² by 27.5 Å, with a dipole correction. Its k-mesh is 2×2 shifted for structures and 3×3 shifted for energies, which are extrapolated from a Gaussian smearing of 0.2 eV. Each energy had a search for lower electronic states. rev-vdW-DF2's also tested for a magnet, and the other methods have spin only where it found one. Wavenumbers are with the slab held still, so by the reduced mass the stretch of a bond to one of its atoms is too low, by up to about half where that atom is much the lighter. Reactants and products are each at their lowest found, and apart, from runs that aren't among those timed here. Atoms count as bonded within 1.22 times the sum of their covalent radii plus 0.1 Å, and hollows of different stacking aren't told apart.", "search": "The learned potential PET-MAD began 18 scans and 40 guesses with the bonds half made, and refined the lowest, which it also tried at 24 other places. Another learned potential climbed from 32 copies of the lowest tops. DFT tried 2 of the lowest paths, and a lower one may exist. Moves between sites and conformers are taken to be faster than the step. One calculator jumped between all these structures, which is the likely cause of any warning on its trajectory's energy.", "known_errors": ["Against 15 barriers of small molecules on Ru, Rh, Ir and NiAl, derived from measurements (three are those of functionals that match molecular beams, one of them RPBE), the mean absolute error was 0.41 eV (46% of the mean size) in rev-vdW-DF2, 0.50 (55%) in r²SCAN+rVV10, 0.35 (39%) in optB88-vdW and 0.16 (18%) in RPBE. On average rev-vdW-DF2 put the 7 from the gas 0.56 eV (77%) too low, the 5 splittings on the surface 0.29 eV (31%) too low and the 3 recombinations 0.28 eV (22%) too high. In rev-vdW-DF2, 29 differences between them of over 0.2 eV (0.87 on average) were 58% off, and 86% had the right sign. So rev-vdW-DF2 missed our pass mark (0.2 eV and 25%, with differences under 50% off and 85% right in sign). RPBE met it. Trends between faces are barely tested. No measured case had a halogen, a precursor or a large ligand, or was on Mo or a silicide.", "In all 26 whole reactions that were checked against tabulated enthalpies (of metal halides, carbonyls and RuO₄), all four methods put the way from the gaseous precursor to the film too far uphill, by a mean 1.6 to 1.9 eV a molecule (47% to 57% of the mean size). Their spread doesn't show this error, and how it's shared among the steps is unknown.", "A random 162 steps were searched again on PET-MAD alone, about three times as hard and from another seed. In rev-vdW-DF2 its top was over 0.1 eV lower (about 14% of a typical barrier) in 24, and that much higher in 11. Only 10 of the lower ones were converged saddles that lead to the products, and those were at most 0.5 eV lower.", "As a test of the program alone, VASP made r²SCAN+rVV10 single points on the same structures for 1099 steps of smaller fragments without spin. Its barriers differed from our DFT code's by a mean 0.004 eV (0.6% of their mean size), and by at most 0.03."], "outcome": "The top is a saddle that was converged on DFT's forces, with a negative curvature along its mode. DFT relaxations from its two sides gave the structures before and after it. Those could stop at 0.05 eV/Å, so either may be a shelf and no true minimum.", "top_above_the_reactants_eV": {"rev-vdW-DF2": 1.34, "r²SCAN+rVV10": 1.33, "optB88-vdW": 1.34, "RPBE": 1.51, "range": "0.18 eV, 13% of their mean size (0.01 eV without RPBE)"}, "reaction_energy_eV": {"rev-vdW-DF2": 0.03, "r²SCAN+rVV10": -0.23, "optB88-vdW": 0.01, "RPBE": -0.16, "range": "0.26 eV, 242% of their mean size (0.26 eV without RPBE)", "signs": "too near zero to tell"}, "rates": {"about": "By transition-state theory, at kT/h over the highest in free energy of the top and the two sides, with no tunnelling, diffusion or count of equivalent paths. Where two fragments meet, a constant is per site, and is to be multiplied by both coverages. The adsorbate's atoms vibrate harmonically on a rigid slab, with imaginary modes and those under 50 cm⁻¹ raised to that, which understates the entropy of what is loosely bound.", "°C": [200, 300, 400], "forward": {"rev-vdW-DF2_zero_point_change_to_the_top_eV": -0.28, "rev-vdW-DF2_prefactor_over_the_top_at_300_°C_per_s": "7.0e+12", "log10_rate_constant_per_s": {"rev-vdW-DF2": [1.5, 3.5, 5.0], "r²SCAN+rVV10": [1.5, 3.6, 5.0], "optB88-vdW": [1.4, 3.5, 5.0], "RPBE": [-0.4, 2.0, 3.7], "range": [1.9, 1.6, 1.3], "range_without_RPBE": [0.1, 0.1, 0.0]}}, "backward": {"rev-vdW-DF2_zero_point_change_to_the_top_eV": -0.04, "rev-vdW-DF2_prefactor_over_the_top_at_300_°C_per_s": "1.3e+12", "log10_rate_constant_per_s": {"rev-vdW-DF2": [-1.4, 1.0, 2.7], "r²SCAN+rVV10": [-4.2, -1.3, 0.7], "optB88-vdW": [-1.7, 0.8, 2.5], "RPBE": [-5.3, -2.3, -0.1], "range": [3.9, 3.3, 2.8], "range_without_RPBE": [2.8, 2.3, 2.0]}}}, "in_rev-vdW-DF2": {"apart": {"Mo(NH3)F5*": "Mo to 4 Mo; F to 1 Mo (×4)", "Mo(NH2)F5*": "Mo to 2 Mo; F to 1 Mo (×3); N to 1 Mo", "H*": "H to 4 Mo"}, "along_the_path": {"before": {"eV_against_the_top_on_the_structures_mesh": -1.1, "parting_N7–H9_Å": 1.03, "bonded": "Mo to 4 Mo and 1 N; F to 1 Mo (×4)"}, "top": {"eV_against_the_top_on_the_structures_mesh": 0.0, "parting_N7–H9_Å": 1.63, "bonded": "Mo to 4 Mo and 1 N; F to 1 Mo (×4); H to 1 Mo"}, "after": {"eV_against_the_top_on_the_structures_mesh": -0.45, "parting_N7–H9_Å": 3.09, "bonded": "Mo to 4 Mo and 1 N; F to 1 Mo (×4); H to 3 Mo"}}, "at_the_top": {"bonds_to_the_slab_Å": {"Mo1–N(s)": [2.15], "Mo1–Mo(s)": [2.65, 2.92, 3.32, 3.41], "F3–Mo(s)": [2.12], "F4–Mo(s)": [2.09], "F5–Mo(s)": [2.11], "F6–Mo(s)": [2.12], "H9–Mo(s)": [2.06]}, "own_bonds_Å": {"Mo1–F2": 1.92, "Mo1–F3": 2.09, "Mo1–F4": 2.17, "Mo1–F5": 2.05, "Mo1–F6": 2.05, "Mo1–N7": 2.12}, "bader_charge_e": -1.51, "bader_charges_e": {"Mo1": 2.13, "F2": -0.62, "F3": -0.67, "F4": -0.68, "F5": -0.65, "F6": -0.66, "N7": -1.0}, "work_function_eV": {"clean": 4.15, "with_it": 5.02}, "d_band_centre_of_the_bonded_atoms_when_clean_eV": -0.31, "largest_move_of_a_slab_atom_Å": 0.25, "wavenumbers_cm-1": "1040i 71 96 105 144 175 194 228 236 260 274 306 315 340 344 361 380 389 397 420 469 478 599 666 737 811 857 1471 3342 3442", "structure_Å": "Mo1 0.00 0.00 1.83; F2 0.13 -0.26 3.73; F3 1.24 -1.68 1.70; F4 -1.31 -1.73 1.78; F5 1.91 0.75 1.86; F6 -1.95 0.62 1.72; N7 -0.11 2.06 2.35; H8 -0.94 2.23 2.93; H9 -0.16 2.95 0.99; H10 0.72 2.33 2.91; Mo(s) -1.68 0.98 -0.35; Mo(s) 1.40 -2.04 -0.39; N(s) -0.19 -0.59 -0.23; Mo(s) -1.67 -2.13 -0.24; Mo(s) 1.45 0.96 -0.18; Mo(s) -1.51 3.89 -0.25"}}, "doubts": ["Some of these results are doubtful; see the notes after them."], "notes_on_the_results": {"doubts": ["Mo(NH2)F5* has a moment in r²SCAN+rVV10 that differs from rev-vdW-DF2's by over 2 μB, so that energy may include the slab's own magnetism."]}, "run_times": ["a search for a fragment's poses with the learned potential PET-MAD (118 atoms): 2,645 s on 16 vCPUs (Intel Xeon).", "a search for a step's saddles with the learned potential PET-MAD (118 atoms): 1,927 s on 16 vCPUs (Intel Xeon).", "rev-vdW-DF2 search for a saddle and its ends in our DFT code, with the learned potential PET-MAD choosing the steps (118 atoms): 2,425 s on 16 vCPUs (Intel Xeon).", "rev-vdW-DF2 relaxation of a slab in our DFT code (108 atoms): 56 s on 16 vCPUs (AMD EPYC).", "rev-vdW-DF2 single point on a slab in our DFT code, with a search for lower electronic states, 3 runs (108 to 118 atoms): 31 to 1,611 s each on 16 vCPUs (AMD EPYC, Intel Xeon).", "r²SCAN+rVV10 single point on a slab in our DFT code, with a search for lower electronic states, 2 runs (108 to 118 atoms): 227 to 447 s each on 16 vCPUs (AMD EPYC).", "optB88-vdW single point on a slab in our DFT code, with a search for lower electronic states, 2 runs (108 to 118 atoms): 95 to 137 s each on 16 vCPUs (Intel Xeon).", "RPBE single point on a slab in our DFT code, with a search for lower electronic states, 2 runs (108 to 118 atoms): 103 to 122 s each on 16 vCPUs (Intel Xeon).", "searches for saddles and their ends with a learned potential, and not DFT (118 atoms): 17 s on one shared H100.", "rev-vdW-DF2 force constants of an adsorbate by finite differences in our DFT code, 2 runs (118 atoms): 713 to 1,840 s each on 16 vCPUs (AMD EPYC, Intel Xeon)."]}